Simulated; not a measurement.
{"formula": "Cs3Sr2NpO6", "space_group": "C2/m", "property": "effective masses", "method": {"name": "r²SCAN without spin–orbit coupling or phonons, as the bare bands' conductivity masses, averaged over each edge's carriers at 300 K", "program": "The DFT code and BoltzTraP2 26.3.1"}, "notes": ["A carrier's mass is the harmonic mean over directions.", "The distance to the next band is the least at one k-point, among the states within 0.1 eV of the edge.", "A density-of-states mass is that of one band with both spins which would hold as many carriers.", "The moments are held in their order, which a real crystal may have lost at 300 K. Another order, even of nearly the same energy, can halve or double a heavy mass.", "Values are capped at 50 mₑ. A heavier mass is only rough, and the interpolation's noise can make it far too light.", "In reality an actinide's 5f bands are much changed by spin–orbit coupling and by correlation, which are left out, so the figures for any edge that is made of them are only a rough guide.", "Coordinates of k are in the reciprocal axes of the conventional cell.", "The remaining notes are on the crystal's structure and ground state.", "A partly filled 5f shell has several states in r²SCAN, and a calculation can end in one that is up to 0.1 eV per atom above the lowest, with another gap and another ranking of the magnetic orders.", "The ground state's moments on neptunium are the spins alone, without the orbital moments that spin–orbit coupling brings. The real moments on neptunium, and their order, may be quite different, or they may vanish.", "r²SCAN puts the filled 5f levels of neptunium too high and the empty ones too low, so the real gap may be much wider than r²SCAN's, as it was by 1.5 to 2 eV in our tests of three dioxides.", "r²SCAN can choose the wrong magnetic order, or give one to a crystal that really has none."], "caution": "Some of these results are doubtful; see the notes after them.", "values": {"electron_mass_mₑ": 13, "electron_masses_by_direction_mₑ": {"at 5° from a": 9.4, "along b": 15, "at 5° from the normal to the ab plane": 16}, "electron_density_of_states_mass_mₑ": 5.0, "effective_density_of_conduction_states_at_300_K_per_cm3": 2.8e+20, "conduction_bottom_at": "Γ", "distance_to_the_next_conduction_band_of_its_spin_eV": 0.14, "distance_to_the_conduction_bottom_of_the_other_spin_eV": 0.28, "hole_mass_mₑ": 35, "hole_masses_by_direction_mₑ": {"at 9° from the normal to the bc plane": 28, "along b": 30, "at 9° from c": "over 50"}, "hole_density_of_states_mass_mₑ": 9.0, "effective_density_of_valence_states_at_300_K_per_cm3": 6.7e+20, "valence_top_at": "zone-boundary point k = (0, 1, 0)", "distance_to_the_next_valence_band_of_its_spin_eV": 0.47, "distance_to_the_valence_top_of_the_other_spin_eV": 2.0}, "structure": {"cell": {"a": 6.418, "b": 11.036, "c": 7.152, "beta": 107.36}, "sites": [["Cs", "2a", 0, 0, 0], ["Cs", "4g", 0, 0.3318, 0], ["Sr", "4h", 0, 0.1643, 0.5], ["Np", "2d", 0, 0.5, 0.5], ["O", "4i", 0.264, 0, 0.6793], ["O", "8j", 0.1979, 0.3576, 0.6676]], "relaxed_in": "r²SCAN", "starting_structure": "a calculated one from the Alexandria database"}, "ground_state": {"method": "r²SCAN", "program": "dft", "energy_above_hull_meV_per_atom": 3, "magnetic_order": "ferromagnetic", "kind_of_order_is_decided_in_this_method": false}, "notes_on_the_results": {"notes": ["Holes, whose edge lies at the zone-boundary point k = (0, 1, 0): 28.2 mₑ at 9° from the normal to the bc plane, 29.8 along b and 62 at 9° from c, with a harmonic mean of 35.2. Their density-of-states mass, that of one band with both spins which would hold as many carriers as all their valleys do, is 8.97 mₑ. At the edge's own wavevector, the next band of its spin lies 0.52 eV lower. Among the states within 0.1 eV of the edge, that vertical distance falls to about 0.47 eV. The other spin's edge lies about 2.00 eV lower.", "HSE06 puts the conduction bottom at zone-boundary point k = (0.5, 0.5, −0.5), so the electrons' masses may differ from these.", "The gap of these bands, 1.05 eV, is well under HSE06's, 2.98, so their edges may be other states than the real ones, or have other shapes.", "The remaining notes are on the crystal's structure and ground state.", "The magnetic order is undecided, since the lowest states are too close to rank with confidence.", "The gap depends on the order: in r²SCAN and on the same k-points, another state, with opposed spins and no net moment, has a gap that is 0.08 eV wider."], "on_the_method": {"known_error": "We have no test on magnets or on bands as narrow as its electrons' and holes', whose masses depend strongly on the functional, and whose real carriers often hop as small polarons."}}, "run_times": {"this_property": ["r²SCAN single point with band energies, 5 runs (12 atoms, 180 k-points, spin-polarised): from 23 s (bands at 5 k-points) to 52 s (bands at 320 k-points) on 16 vCPUs (Intel Xeon), summing to 3.2 min.", "BoltzTraP2, band interpolation and Boltzmann transport (12 atoms, 6 bands, 186 irreducible k-points): 4 s on 4 vCPUs (AMD EPYC).", "Together these used 51 vCPU-minutes."]}}